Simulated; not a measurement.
{"formula": "SrCaNF", "space_group": "R3m", "property": "point defect", "of": {"defect": "La on Ca's site"}, "method": {"name": "r²SCAN supercell at one k-point, searched from several starting structures in PBEsol, corrected for its size, and set against HSE06's band edges", "program": "VASP 6.6.1, with our DFT code for the band edges and the permittivity, and pydefect 0.10.1 for the correction"}, "notes": ["Charges from +1 to −1 were calculated, in a supercell of 48 atoms whose images lie 9.6 Å apart. There, at one mean-value k-point, away from Γ, VASP relaxed eleven defect structures with PBEsol, and then, with r²SCAN, the best at each charge that the defect held. A relaxation stops, often at its first step in the second functional, once it is predicted to gain under 4 meV more in the first or 8 meV in the second, and that gain is counted. One that runs out of steps may have up to 50 meV left. The size correction (after Kumagai and Oba) uses a static permittivity of 12 to 22 by axis.", "Only the nearest neighbours are listed, so longer bonds may be left out.", "The remaining notes are on the crystal's structure and ground state.", "The gap in r²SCAN is typically 20 to 30% too narrow, by our tests."], "caution": "Some of these results are doubtful; see the notes after them.", "values": {"stable_charges": null, "transition_levels": null, "formation_energy_with_fermi_level_at_valence_band_top_eV": null, "formation_energy_with_fermi_level_in_mid_gap_eV": null}, "structure": {"cell": {"a": 3.644, "c": 17.791}, "sites": [["Sr", "3a", 0, 0, 0], ["Ca", "3a", 0, 0, 0.4805], ["N", "3a", 0, 0, 0.7462], ["F", "3a", 0, 0, 0.2378]], "relaxed_in": "r²SCAN", "starting_structure": "a calculated one from the Open Quantum Materials Database"}, "ground_state": {"method": "r²SCAN", "program": "our DFT code", "energy_above_hull_meV_per_atom": 21, "magnetic_order": "none"}, "notes_on_the_results": {"notes": ["The band edges are HSE06's, by our DFT code, 2.9 eV apart. Aligned by the mean electrostatic potential, HSE06's valence-band top lies 0.52 eV below r²SCAN's, and its conduction-band bottom 0.12 eV above r²SCAN's, whose gap is 2.21 eV with the supercell's settings. Unless it is said below, a deep level stays put while those edges move, so its depth changes by that edge's shift.", "The defect's levels aren't settled, since at a charge of −1 the whole cell rearranged. Started from the same rearrangement, the perfect supercell gains nothing that matters in PBEsol, so the rearrangement is the defect's own, and reaches too far for this cell.", "The study goes on without counting those runs of the defect, so none of the numbers below is settled. As the Fermi level rises through the gap, the defect's charge goes from +1 to 0. (+1/0) isn't settled: at a charge of 0, the search for a trapped electron found only one that has at most a quarter of its orbital on any one atom, and whose depth this method can't give. It isn't known whether the defect can turn negative.", "At a charge of +1, it has 3 N at 2.37 Å and 3 F at 2.75 Å, where Ca had 3 N at 2.42 Å and 3 F at 2.65 Å.", "Formation energy, not settled: −0.36 eV with the Fermi level in mid-gap (−1.78 eV at the valence-band top and 1.05 eV or less at the conduction-band bottom), under the conditions of growth that favour the defect most, with chemical potentials, counted from the elements at 0 K, of −1.50 eV for La and −0.63 eV for Ca, in equilibrium with solid Ca₂NF from the Materials Project, solid Sr₂NF (structure by analogy), solid SrF₂ from the Materials Project, solid LaN from our own calculations and solid Sr₂N from the Materials Project. Where the energy is below zero, the defect would form until it had moved the Fermi level. These energies put the crystal 21 meV per atom above its competing phases of other formulas, which is within the functional's error, so it is taken as level with them, which narrows the chemical potentials' range or fixes them.", "At a charge of −1 at least one starting structure didn't settle, or rearranged the whole cell, and is left out. Where La has a partly filled d or f shell, its levels are less sure, since r²SCAN misplaces such a shell. At a charge of −1 the extra electrons spread widely from each of the search's usual starting structures that settled in PBEsol, whose conduction band lies too low. So four distorted starting structures were relaxed again at a k-point where that band lies 0.29 eV higher. The lowest structure that kept those electrons localised is the best at that charge back at the usual k-point, but its distortion reaches too far for this cell. A DX centre isn't ruled out.", "These further numbers aren't settled. A state at a charge of 0 isn't counted, since a carrier might trap itself more deeply. Another state at a charge of −1 isn't counted, since the whole cell rearranged. If they are counted, then by r²SCAN's own states, at +1, 0 and −1, (+1/0) lies 0.14 eV below the conduction-band bottom, and (0/−1) lies 0.10 eV below the conduction-band bottom. At a charge of 0 the search for a trapped electron found one that is bound by 0.21 eV, but only 18% of it lies on its leading atom. The distortion that traps the electron costs 1.39 eV, so that its light would peak at 1.25 eV."], "on_the_method": {"known_error": "Twenty donors' levels were 0.15 eV from measured ones on average, but the seven deeper than 0.1 eV were 0.4 off and the worst 1.4; formation energies were 0.5 eV off for Schottky and Frenkel pairs, nearly all in halides, and a like calculation of neutral oxygen vacancies was 0.8 eV off."}}, "run_times": {"this_property": ["Our DFT code, r²SCAN single point (4 atoms, 196 k-points): 6 s on 4 vCPUs (Intel Xeon).", "Our DFT code, HSE06 single point with band energies (4 atoms, 196 k-points, bands at 2 k-points): 16 s on 16 vCPUs (AMD EPYC).", "Our DFT code, r²SCAN single point with band energies (4 atoms, 256 k-points, bands at 4 k-points): 6 s on 4 vCPUs (Intel Xeon).", "Our DFT code, r²SCAN DFPT Γ-point phonons, permittivity and Born charges with their ground state (4 atoms, 242 k-points, further k-points of its own for the field's response): 27 s on 4 vCPUs (Intel Xeon).", "pydefect, finite-size charge corrections, 19 runs: 1 to 3 s each on 4 vCPUs, summing to 36 s.", "Its runs, timed or not, include those on the perfect crystal, and any on an element, but not those behind its hull of competing phases."]}}